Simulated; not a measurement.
{"formula": "Ba2SrAg6", "space_group": "P6/mmm", "property": "electric field gradients and quadrupole couplings", "method": {"name": "r²SCAN", "program": "dft", "known_error": "In our tests on 74 crystals, 83 quadrupole couplings of various elements lay typically 10% from the measured ones, and within 25% four times in five, though small ones can be far off."}, "caution": "Some of these results are doubtful; see the notes after them.", "structure": {"cell": {"a": 8.348, "c": 4.294}, "sites": [["Ba", "2c", "1/3", "2/3", 0], ["Sr", "1a", 0, 0, 0], ["Ag", "6k", 0.3309, 0, 0.5]], "relaxed_in": "r²SCAN", "starting_structure": "a calculated one from the Alexandria database"}, "values": {"sites": null}, "ground_state": {"method": "r²SCAN", "program": "dft", "energy_above_hull_meV_per_atom": 10, "magnetic_order": "none"}, "notes_on_the_results": {"notes": ["The gradients are for atoms at rest. Vzz is the tensor's principal value of largest size, in 10²¹ V/m², and η its asymmetry. C_Q is the size of eQVzz/h, for ¹³⁷Ba, which has spin 3/2 and Q = +236 mb (Stone, IAEA, INDC(NDS)-0833, 2021). None is given as a value, since a gradient at Ba didn't settle.", "The gradient at Ba didn't settle, since its Vzz of about +0.03 changes by 0.07 on a coarser mesh of k-points.", "Vzz at other sites: Sr −0.81, Ag +8.53.", "At another element's site that isn't called unsure, a coarser mesh of k-points may change the gradient by up to a quarter, or by 0.04 × 10²¹ V/m² where it is small."]}, "run_times": {"this_property": ["r²SCAN single point with electric field gradients (9 atoms, 1,900 k-points): 14 s on 16 vCPUs (AMD EPYC).", "r²SCAN single point with electric field gradients (9 atoms, 960 k-points): 29 s on 4 vCPUs (AMD EPYC).", "Together these used 5.7 vCPU-minutes."]}}